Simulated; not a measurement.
{"film": "amorphous InGaZnO₄", "defect": "an oxygen vacancy", "series": "Oxygen vacancies in amorphous InGaZnO₄, from site to site", "method": "Plane-wave PAW DFT in our DFT code, at the one k-point (¼, ¼, ¼) and at the film's own fixed lattice. r²SCAN found the structures, with the middle of a smooth cutoff at 330 eV in the searches and then at 540 eV. HSE06, DD-PBE0 and HISS are single points at those structures, at 510 eV. DD-PBE0 has 1/ε∞ = 0.276 of exact exchange, by the film's calculated ε∞, and HISS is a double range-separated hybrid. An even number of electrons was relaxed without spin, and then tested for a lower magnetic state in r²SCAN, but in the hybrids only at saddles with a narrow gap. \"HSE06, relaxed\" is no single point, but has each structure converged again in HSE06. At each charge DFT relaxed starting structures about the site, and for a full shell that stayed there a learned potential proposed more. The lowest form at the site was taken, which needn't be the lowest in the cell. Where hops were searched, it then settled, step by step, into any lower minimum that it reaches with its electrons kept, either over less than 0.2 eV or, if that minimum is no hop away, by a way no higher than its lowest hop. Values are for the settled form unless they say otherwise. A vacancy lies at that O site of the perfect film which is left over when all O are matched to those by the least movement, so it can move while trapped electrons stay on some of the same metals. An ionised one often settles at another site, and its main level then includes that move. Annealing, which wasn't done, would let an ionised one find lower sites and the glass close up further about it, and so raise its levels. A formation energy has the Fermi level at the conduction edge, counts O from ½O₂ and H from ½H₂ at rest, and has Kumagai and Oba's correction for a charge's images. A level (q/q′) is the Fermi level at which those charges tie. Levels are counted from the same method's conduction edge in the perfect cell, with its atoms at rest, so a negative one is in the gap and a positive one in the band. That edge is at Γ, from a 2×2×2 mesh. Electrons that spread over more than a quarter of the atoms are the band's, and give no value. Atoms' shares and charges, lengths and harmonic wavenumbers are r²SCAN's. A free energy adds the ideal gas and three modes for each atom that comes or goes, and no other change in the film's vibrations or edges. To see whether the glass itself had relaxed, each full shell's form was undone, with any missing O put back in the best of up to 25 holes. A form one hop away wasn't, and may include such a gain. It's the end of one of the lowest few hops, and others may end lower. In, Ga and Zn count as bonded to O within 2.65, 2.35 and 2.5 Å, and to H within 2.45, 2.2 and 2.25. A bond to O is broken or made if it passes that by 0.15 Å on both sides. Coordinates are in Å from the O, the vacant site, the H or the middle of two H.", "film's_making": "The film is modelled by 8 cubic, periodic and stoichiometric cells of 168 atoms, with no surface and no hydrogen of their own. A learned potential cooled each from a melt, at 10 K/ps from 1,900 to 700 K, at no pressure. r²SCAN relaxed the cells to zero pressure, though a cube keeps a shear stress of about 1 GPa, and aged them: it put a vacancy (neutral, and +2) or a proton at each O, or a hydride beside each metal atom, relaxed, undid that and relaxed again, and kept any form that was over 0.04 eV lower with no O–O or metal–metal bond. A wider search can still find lower ones. A sputtered or ALD film isn't made so, and its structure may differ.", "known_errors": "At 34 sites r²SCAN's search was repeated with twice the effort and another seed. Of their 60 forms, 49 kept their energy within 0.05 eV. Seven came out lower, by up to 0.4 eV (about 30% of r²SCAN's gap), and four higher, by up to 0.75. Forms in five compositions were relaxed again in cells eight times as large, in r²SCAN at the lower cutoff and with no new search. Some bare vacancies then gave their electrons to the band, and fell by 0.4 to 1.5 eV (30% of r²SCAN's gap or more), so the small cell can hold forms that a film wouldn't. They were all three neutral ones whose filled level lay within 0.3 eV of the conduction edge, three of 13 from there to 0.7, and seven of nine at +1 within 0.6, but none of 13 deeper forms. With electrons kept at the defect, 39 levels moved by 0.05 eV (root mean square; 4% of that gap), and 81 formation energies by 0.06, but 20 others, in which more than five atoms move over 0.5 Å, by 0.18 (15%). At the same structures, 16 r²SCAN levels differed in VASP by 0.04 eV, and 40 formation energies by 0.07 (root mean squares; 3 and 5% of the gap). From each method's conduction edge, 29 levels lay on average 0.57 eV higher in r²SCAN than in the RPA with G₀W₀'s edge, and 0.40 higher in HSE06 (19 and 14% of G₀W₀'s gap). DD-PBE0's and HISS's differed from the RPA's by 2 and 5% of it (root mean squares), though their gaps are 17% wider. Where the ionised vacancy barely stays at its site, how far it settles depends on the search. ", "lab_check": "We found no measured thermodynamic level or formation energy of this defect in an amorphous film, so those and their trends with composition are unchecked. In crystalline ZnO, each method makes the vacancy deep, with no stable +1 charge, as is observed. Its filled level's depth there was 32% (1.0 eV) less than its absorption peak's energy in HSE06, which misses our bar of 0.8 eV, and 9 to 11% less in DD-PBE0 and HISS. With no bar set, 53 neutral vacancies' filled levels in amorphous InGaZnO₄ were compared with the mean optical depths of states in two sorts of transistor, which were put down to vacancies only by comparison with DFT. On average HSE06's were 17 and 31% too shallow, DD-PBE0's 36 and 13% too deep, and HISS's within 15%. HSE06's gap of amorphous InGaZnO₄ is 21% under measured ones, and DD-PBE0's and HISS's are 8 to 9% over.", "cell": {"atoms": "In24 Ga24 Zn24 O96", "side_Å": 12.96, "film's_density_g/cm³": 5.84}, "site": "cell 4, site 136 (In3Ga), an O that was chosen at random, apart from its cell's others", "that_O_in_the_perfect_film": {"its_metals_(and_how_many_O_each_has)": "Ga at 2.02 Å (6 O), In at 2.11 Å (4 O), In at 2.16 Å (5 O), In at 2.29 Å (6 O)", "Bader_charge_e": -1.3, "electron's_potential_energy_over_the_mean_at_O_eV": 0.02, "atoms_within_3.5_Å_xyz": "O 0.00 0.00 0.00; Ga 0.51 1.94 0.24; In 0.33 -0.48 -2.03; In 1.10 -0.79 1.69; In -2.01 0.07 1.11; O -0.51 2.33 -1.33; O 1.47 1.29 1.91; O -1.28 2.07 1.27; O -0.79 -0.93 2.51; O 2.20 -1.17 -1.63; O 2.28 1.84 -0.87; O -3.02 0.54 -0.70; O -1.12 -1.83 -2.44; Ga -2.33 2.06 -1.42; O 2.09 -2.59 1.06"}, "cell's_gap_eV": {"r²SCAN": 1.54, "HSE06": 2.65, "DD-PBE0": 3.6, "HISS": 3.55, "HSE06, relaxed": 2.73}, "calculated_static_permittivity_in_the_correction": 13.1, "charges": [{"charge": "+2", "starting_structures": "27, of which 1 went to another place or bonding", "film's_change": {"furthest_move": "In by 1.05 Å", "move_over_0.5_Å": "1 In, 3 O and 1 Ga", "bonds_broken": "2 Ga–O and 1 Zn–O", "bonds_made": "2 In–O, 1 Ga–O and 1 Zn–O"}, "atoms_within_3.5_Å_xyz": "In 1.34 -0.79 1.46; O 1.75 -0.99 -0.92; O 1.03 1.27 1.53; Ga 0.76 2.22 -0.04; O -0.67 -1.02 2.14; In -2.20 0.06 1.26; O -0.54 2.19 -1.28; In 0.69 -1.17 -2.73; O -1.84 2.19 1.13; O -3.02 0.51 -0.61; O -1.20 -1.79 -2.35; O 2.40 2.01 -0.96; Ga -2.32 2.22 -0.75", "formation_energy_eV": {"r²SCAN": 2.81, "HSE06": 3.03, "DD-PBE0": 3.88, "HISS": 4.03, "HSE06, relaxed": 3.09}, "of_which_the_images'_correction_in_r²SCAN_eV": 0.42, "a_lower_form_one_hop_away": {"hop": "the vacancy moves", "barrier_in_r²SCAN_eV": 0.39, "formation_energy_eV": {"r²SCAN": 2.54, "HSE06": 2.7, "DD-PBE0": 3.52, "HISS": 3.57}}}, {"charge": "+1", "starting_structures": "3, of which 3 gave electrons to the conduction band", "no_form": "r²SCAN found none here, and the hybrids weren't tried."}, {"charge": "0", "starting_structures": "33, of which 14 gave electrons to the conduction band", "trapped_electrons": {"of_the_highest_filled_level": "In with 3 O has 20% (and gains 0.65 e), In with 5 O has 8% (and gains 0.22 e)", "closest_of_those_metals": "In–In at 3.40 Å, against 3.95 in the perfect film"}, "film's_change": {"furthest_move": "O by 1.06 Å", "move_over_0.5_Å": "1 O and 1 In", "bonds_made": "1 In–O"}, "atoms_within_3.5_Å_xyz": "In 0.00 -0.27 -1.67; O 1.79 -0.96 -0.68; In 1.33 -0.80 1.51; Ga 0.50 2.17 0.20; In -2.02 0.08 1.04; O 1.28 1.30 1.70; O -0.64 -1.04 2.18; O -1.35 2.11 1.18; O -0.54 2.36 -1.34; O 2.26 1.98 -0.88; O -3.12 0.59 -0.72; O -1.07 -1.88 -2.48; Ga -2.39 2.09 -1.43", "trapped_electrons'_Kohn–Sham_level_eV": {"r²SCAN": -0.04, "HSE06": -0.38, "DD-PBE0": -1.13, "HISS": -0.65, "HSE06, relaxed": -0.69}, "formation_energy_eV": {"r²SCAN": 3.84, "HSE06": 3.67, "DD-PBE0": 3.77, "HISS": 4.25, "HSE06, relaxed": 3.65}}], "level_(+2/0)_from_the_conduction_edge_eV": {"r²SCAN": 0.51, "HSE06": 0.32, "DD-PBE0": -0.05, "HISS": 0.11, "HSE06, relaxed": 0.28}, "that_level_with_the_lower_forms_one_hop_away_eV": {"r²SCAN": 0.65, "HSE06": 0.49, "DD-PBE0": 0.12, "HISS": 0.34}, "stable_charge_at_the_conduction_edge,_before_any_hop": {"r²SCAN": "+2", "HSE06": "+2", "DD-PBE0": "0", "HISS": "+2", "HSE06, relaxed": "+2"}, "those_methods_agree_on_it": false, "notes": ["At charge +2, the film doesn't go back once the defect is undone, but in r²SCAN stays 0.20 eV over where it began.", "At charge 0, in r²SCAN, the highest filled level lies over the conduction edge or within 0.3 eV of it, so in a larger cell the band may take its electrons.", "At charge 0, r²SCAN's search found a way under 0.2 eV high on which it gives electrons to the conduction band.", "In DD-PBE0, the other charge is the stable one after that hop."], "note_on_the_runs": "A run of rough relaxations has up to four, with the time of all and the steps of the longest.", "run_times": ["rough r²SCAN relaxations of a search, in our DFT code, 18 runs (167 to 168 atoms): 55 to 491 s each on 4 vCPUs (AMD EPYC, Intel Xeon).", "relaxations with a learned potential, and not DFT, 2 runs (167 atoms): 7 to 9 s each on one shared H100.", "rough r²SCAN relaxations of a search, in our DFT code, 10 runs (167 to 168 atoms): 67 to 628 s each on 8 vCPUs (AMD EPYC).", "r²SCAN relaxation and single point, in our DFT code, 3 runs (167 to 168 atoms): 254 to 288 s each on 8 vCPUs (AMD EPYC).", "single points in HSE06, DD-PBE0, HISS, with the search for lower states, in our DFT code, 3 runs (167 to 168 atoms): 39 to 51 s each on one H200.", "HSE06 relaxation and single point, in our DFT code, 3 runs (167 to 168 atoms): 20 to 25 s each on one H200.", "the molecule O₂ in each method, in our DFT code (2 atoms): 231 s on 8 vCPUs (AMD EPYC).", "r²SCAN force constants by finite differences, in our DFT code (168 atoms): 260 s on 8 vCPUs (AMD EPYC).", "r²SCAN relaxation and single point, in our DFT code (168 atoms): 13 s on one H200.", "single points in r²SCAN, HSE06, DD-PBE0, HISS, with the search for lower states, in our DFT code (168 atoms): 118 s on one H200.", "single points in HSE06, with the search for lower states, in our DFT code (168 atoms): 38 s on one H200."]}